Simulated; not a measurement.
{"formula": "Cu3TiCl2F6", "space_group": "P-1", "property": "electric field gradients and quadrupole couplings", "method": {"name": "r²SCAN+U (U = 3 eV on Cu and 1.4 eV on Ti)", "program": "dft", "known_error": "In our tests on 74 crystals, none a known magnet or with a U, 83 quadrupole couplings lay typically 10% from the measured ones, but small ones can be far off, and in four salts with nearly degenerate d orbitals Fe's Mössbauer splittings were mostly 1.6 to 3 times too large."}, "notes": ["The gradients are for atoms at rest. Vzz is the tensor's principal value of largest size. A coupling is the size of eQVzz/h, for the isotope's tabulated quadrupole moment Q (Stone, IAEA, INDC(NDS)-0833, 2021). A site's number counts its element's sites in the structure's order.", "The gradients are those of the magnetic state, whose order, uneven filling of the orbitals or slight distortion can give a site a gradient or an asymmetry that the structure's symmetry forbids. Where it makes a site's atoms differ, the largest is given. An NQR line leaves out the hyperfine field of that order, which would split it.", "The remaining notes are on the crystal's structure and ground state.", "In our tests on five chlorides and bromides, the gap in r²SCAN with a U was up to 1.5 eV too narrow. We have tested no fluoride, whose gap may be several eV too narrow.", "r²SCAN+U can choose the wrong magnetic order, or give one to a crystal that really has none.", "With a U, an order of the d orbitals can distort a crystal far more than it really does."], "caution": "Some of these results are doubtful; see the notes after them.", "values": {"sites": {"Cu1": {"Vzz_1e21_V_per_m2": -8.68, "asymmetry": 0.71, "Vzz_axis": "towards a neighbouring Cl", "isotope": "63Cu", "quadrupole_coupling_size_MHz": 46.2, "highest_NQR_line_MHz": 24.9}, "Cu2": {"Vzz_1e21_V_per_m2": -8.59, "asymmetry": 0.76, "Vzz_axis": "towards a neighbouring Cl", "isotope": "63Cu", "quadrupole_coupling_size_MHz": 45.7, "highest_NQR_line_MHz": 25.0}, "Cu3": {"Vzz_1e21_V_per_m2": -24.4, "asymmetry": 0.02, "Vzz_axis": "at 89° to its shortest bond (to F)", "isotope": "63Cu", "quadrupole_coupling_size_MHz": 130, "highest_NQR_line_MHz": 64.9}, "Ti": {"Vzz_1e21_V_per_m2": -7.18, "asymmetry": 0.08, "isotope": "49Ti", "quadrupole_coupling_size_MHz": 42.9, "highest_NQR_line_MHz": 9.18}, "Cl": {"Vzz_1e21_V_per_m2": -9.57, "asymmetry": 0.92, "isotope": "35Cl", "quadrupole_coupling_size_MHz": 18.9, "highest_NQR_line_MHz": 10.7}, "F1": {"Vzz_1e21_V_per_m2": 4.74, "asymmetry": 0.23}, "F2": {"Vzz_1e21_V_per_m2": 11.7, "asymmetry": 0.15}, "F3": {"Vzz_1e21_V_per_m2": 11.8, "asymmetry": 0.21}}}, "structure": {"cell": {"a": 5.159, "b": 5.287, "c": 8.386, "alpha": 72.9, "beta": 74.23, "gamma": 89.98}, "sites": [["Cu", "1a", 0, 0, 0], ["Cu", "1c", 0, 0.5, 0], ["Cu", "1f", 0.5, 0, 0.5], ["Ti", "1g", 0, 0.5, 0.5], ["Cl", "2i", 0.316, 0.819, 0.8528], ["F", "2i", 0.0407, 0.6205, 0.2665], ["F", "2i", 0.2057, 0.2101, 0.4695], ["F", "2i", 0.3201, 0.7101, 0.4683]], "relaxed_in": "r²SCAN+U (U = 3 eV on Cu and 1.4 eV on Ti)", "starting_structure": "a calculated one from the Alexandria database"}, "ground_state": {"method": "r²SCAN+U", "program": "dft", "energy_above_hull_meV_per_atom": 60, "magnetic_order": "antiferromagnetic", "kind_of_order_is_decided_in_this_method": false}, "notes_on_the_results": {"notes": ["By Löwdin's projections, Cu1's d orbitals hold 9.86 electrons, and dxy + dx²−y² − (dxz + dyz)/2 − dz² is +0.11, with z along the axis of Vzz; Cu2's d orbitals hold 9.86 electrons, and dxy + dx²−y² − (dxz + dyz)/2 − dz² is +0.10, with z along the axis of Vzz; Cu3's d orbitals hold 9.12 electrons, and dxy + dx²−y² − (dxz + dyz)/2 − dz² is −0.80, with z along the axis of Vzz. These counts move charge from anions to cations, so they compare only between sites with like neighbours, and to about 0.03 electron. A positive imbalance makes Vzz more positive, but uneven p orbitals, which aren't counted, often outweigh it.", "Where the asymmetry is near 1, Vzz's sign and axis say little.", "The remaining notes are on the crystal's structure and ground state.", "The crystal's relaxation began in space group C2/m with 12 atoms in the primitive cell, and didn't keep that symmetry.", "The magnetic order is undecided, since the lowest states are too close to rank with confidence.", "The electrons with a U may settle in several states, and this is the lowest that a search found in this cell."]}, "run_times": {"this_property": ["r²SCAN+U single point with electric field gradients (24 atoms, 112 k-points, spin-polarised): 57 s on 16 vCPUs (Intel Xeon).", "r²SCAN+U single point (24 atoms, 112 k-points, spin-polarised): 69 s on 16 vCPUs (Intel Xeon).", "Together these used 34 vCPU-minutes."]}}